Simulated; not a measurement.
{"formula": "Cs2BaZnBi2", "space_group": "Pmc2_1", "property": "orbital make-up of the electronic states", "method": {"name": "r²SCAN+rVV10, with Löwdin's projections of the states", "program": "our DFT code", "known_error": "In our tests on 61 crystals, our DFT code and VASP agreed within 0.05 eV on a centre and 1 point on a share nine times in ten, but another choice of orbitals often changes a share by 10 to 60% of itself, and typically moves a centre by 0.1 eV, or by 0.3 for an early metal's d and 0.7 for a metal's p."}, "notes": ["Our DFT code projects the states on free atoms' orbitals, made orthogonal by Löwdin's method, and our own script averages over energy, so counts and shares are approximate.", "A shell's centre is the mean energy of the middle 80% of its filled states, over all its element's atoms, and its marks are the means around their 10% and 90% points. Its count includes its share of the bonds, so a formally empty shell has one too.", "In our tests against measurement (in arXiv:1505.05245 and arXiv:2007.11150), r²SCAN put the d states of Zn and Cd 1.6 to 3.2 eV too high.", "Energies are from the Fermi level, and states are counted down to −17 eV. A shell may have gaps between its marks, so its centre is a mean and needn't be a level. Weight in a distant band can pull a mark far out, and the centre too.", "Densities of states are of both spins, and are converged to about 5%, except beside narrow peaks and in dips. Those at the Fermi level are averaged over about 0.1 eV, so beside a steep edge they take in its tail.", "The empty d shell of Cs isn't projected on, though those of Ca, Sr and Ba are. So the other atoms' figures take in part of that weight, and can read up to about a fifth higher than they would beside one of those three.", "The rest of the states lies in shells that aren't named, such as most elements' outer s, or in no orbital, as between the atoms. Most metals' empty p shells aren't projected on, so their neighbours' counts and shares take in part of that weight.", "The empty d shell of Ba is projected on for the shares, and not for the counts.", "The d shell of Ba is wide enough to take in part of the neighbours' states, so its weight at the Fermi level can be too high.", "These states are calculated without spin–orbit coupling, which would split Ba 5p, Bi 6p and Cs 5p."], "caution": "The crystal's structure or ground state is in some doubt; see the notes after the results.", "structure": {"cell": {"a": 4.899, "b": 10.44, "c": 9.711}, "sites": [["Cs", "2a", 0, 0.1605, 0], ["Cs", "2b", 0.5, 0.0877, 0.3227], ["Ba", "2a", 0, 0.4825, 0.369], ["Zn", "2b", 0.5, 0.3374, 0.633], ["Bi", "2a", 0, 0.202, 0.615], ["Bi", "2b", 0.5, 0.4019, 0.1144]], "relaxed_in": "r²SCAN+rVV10", "starting_structure": "a calculated one from the Alexandria database"}, "values": {"filled_shells": {"Cs 5p": {"electrons_per_atom": 6.0, "centre_eV": -10.54, "lower_mark_eV": -11.2, "upper_mark_eV": -9.9}, "Ba 5p": {"electrons_per_atom": 6.0, "centre_eV": -13.92, "lower_mark_eV": -14.0, "upper_mark_eV": -13.7}, "Zn 3d": {"electrons_per_atom": 10.0, "centre_eV": -7.41, "lower_mark_eV": -7.5, "upper_mark_eV": -7.3}, "Bi 6s": {"electrons_per_atom": 1.8, "centre_eV": -10.29, "lower_mark_eV": -11.2, "upper_mark_eV": -8.7}, "Bi 6p": {"electrons_per_atom": 4.7, "centre_eV": -1.53, "lower_mark_eV": -3.6, "upper_mark_eV": -0.8}}, "states_at_the_fermi_level_per_eV_per_atom": 0.022, "mean_states_per_eV_per_atom_in_ranges_from_the_fermi_level": {"−1.5 to 0 eV": 0.69, "−0.3 to 0 eV": 0.064, "0 to 0.3 eV": 0.017, "0 to 1.5 eV": 0.38}, "shares_at_the_fermi_level_percent": {"Bi 6p": 77, "Ba 5d": 5, "Bi 6s": 2, "the rest": 16}, "states_at_the_fermi_level_per_eV_per_atom_of_its_element": {"Ba 5d": 0.007, "Zn 3d": 0.001, "Bi 6s": 0.001, "Bi 6p": 0.051}}, "ground_state": {"method": "r²SCAN+rVV10", "program": "our DFT code", "energy_above_hull_meV_per_atom": 49, "magnetic_order": "none"}, "notes_on_the_results": {"notes": ["Within 1.5 eV of the Fermi level the density of states, per eV and atom and averaged over about 0.1 eV, is highest (1.65) at −1.20 eV. It stays above half of that from −1.48 to −0.93 eV. Within 1.5 eV of the Fermi level it is lowest (0.013) at +0.10 eV.", "The remaining notes are on the crystal's structure and ground state.", "The ground state's bands, in r²SCAN+rVV10, touch or overlap only slightly, and that functional can close a real gap."]}, "run_times": {"this_property": ["Our DFT code, r²SCAN+rVV10 single point with density of states, 2 runs (12 atoms, 112 k-points, 686-point k-mesh for the density of states): 4.6 to 7.0 min each on 16 vCPUs (Intel Xeon).", "Of these, the runs added for the analysis of the shells (methods run: r²SCAN+rVV10) used 1.9 vCPU-hours.", "Of these, the runs added for the analysis of the Fermi level (methods run: r²SCAN+rVV10) used 74 vCPU-minutes.", "A calculation may also rest on runs that weren't added for it."]}}